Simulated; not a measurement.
{"formula": "Na4Y3MnS8", "space_group": "R-3m", "property": "relaxed structure and formation energy", "method": {"name": "r²SCAN", "program": "dft", "known_error": "On magnetic metals in our tests, it missed measured formation enthalpies by 0.08 eV per atom and volumes by 2% on average. Its competing phases and elements may have used any of our builds. Put on one zero, their energies agreed within 0.13 meV per atom in nine of ten, but about one magnetic run in fifty ended in another state."}, "notes": ["A learned potential took the relaxation's first steps, and DFT finished it. No distortion of lower symmetry was looked for, except any that an order of spins or orbitals brings, so the crystal may be unstable against one.", "The hull is built from a list of measured and predicted phases of these elements, in the same method. Most of those were relaxed by a learned potential and then loosely by DFT, which in a few left the potential's cell as it was.", "In our tests the cohesive energies of 22 transition metals missed by 0.4 eV per atom on average, and a compound carries its elements' errors in proportion.", "The states at the Fermi level are averaged over about 0.1 eV.", "A label such as Na1 counts that element's sites, in the structure's order.", "Our list of phases has no other structure of this formula, so none was compared.", "Without a U, r²SCAN can turn an insulating sulfide or selenide with moments into a metal, as r²SCAN did GaV₄S₈ in our tests, though most such metals had no gap in HSE06 either.", "r²SCAN can give a metal moments that are too large, or that the real one lacks, and can choose the wrong order."], "caution": "Some of these results are doubtful; see the notes after them.", "values": {"formation_energy_eV_per_atom": -1.848, "energy_above_hull_meV_per_atom": 48, "cohesive_energy_eV_per_atom": 4.57, "band_gap_eV": 0.0, "states_at_fermi_level_per_eV_per_atom": 0.16, "unenhanced_sommerfeld_coefficient_mJ_per_K2_per_mol_of_atoms": 0.38, "density_g_per_cm3": 3.2, "volume_Å3_per_atom": 21.71, "magnetic_order": "ferromagnetic", "kind_of_order_is_decided_in_this_method": true, "net_moment_μB_per_formula_unit": 4.0, "dimensions_of_bonding": 3, "is_polar": false, "nearest_neighbours_Å": {"Mn–S": 2.58, "Y–S": 2.72, "Na–S": 2.86}, "neighbours": {"Na1": "6 S at 3.00 Å [NaS₆ octahedron, angles 86 to 94°]", "Na2": "6 S (4 at 2.86 and 2 at 2.87 Å) [NaS₆ octahedron, angles 80 to 100°]", "Y": "6 S (2 at 2.72 and 4 at 2.73 Å) [YS₆ octahedron, angles 83 to 97°]", "Mn": "6 S at 2.58 Å [MnS₆ octahedron]", "S1": "3 Y at 2.72 Å and 3 Na at 2.87 Å", "S2": "1 Mn at 2.58 Å, 2 Y at 2.73 Å and 3 Na (2 at 2.86 and 1 at 3.00 Å)"}, "shortest_distances_of_other_pairs_Å": {"Na–Na": 3.89, "Y–Y": 3.89, "Y–Mn": 3.89, "Na–Y": 4.0, "Na–Mn": 4.0}, "lowest_mixture_of_other_formulas": [{"formula": "NaYS2", "space_group": "R-3m", "share_of_atoms": 0.75, "formation_energy_eV_per_atom": -2.146, "structure_is_from": "the Materials Project"}, {"formula": "NaMnS2", "space_group": "Pmn2_1", "share_of_atoms": 0.25, "formation_energy_eV_per_atom": -1.146, "structure_is_by_analogy": true}], "energy_above_that_mixture_meV_per_atom": 48}, "structure": {"cell": {"a": 7.787, "c": 19.843}, "sites": [["Na", "3a", 0, 0, 0], ["Na", "9e", 0.5, 0, 0], ["Y", "9d", 0.5, 0, 0.5], ["Mn", "3b", 0, 0, 0.5], ["S", "6c", 0, 0, 0.2437], ["S", "18h", 0.1578, 0.8422, 0.5738]], "relaxed_in": "r²SCAN", "before_relaxation": {"source": "a calculated one from the Alexandria database", "space_group": "R-3m", "cell": {"a": 7.803, "c": 20.036}, "sites": [["Na", "3a", 0, 0, 0], ["Na", "9e", 0.5, 0, 0], ["Y", "9d", 0.5, 0, 0.5], ["Mn", "3b", 0, 0, 0.5], ["S", "6c", 0, 0, 0.2433], ["S", "18h", 0.1568, 0.8432, 0.573]]}}, "notes_on_the_results": {"notes": ["Through its 6 S, Na1 shares edges with 6 Na and 6 Y, and corners with 6 Mn. Through its 6 S, Na2 shares edges with 6 Na, 4 Y and 2 Mn, and corners with 6 Y. Through its 6 S, Y shares edges with 6 Na, 4 Y and 2 Mn, and corners with 6 Na. Through its 6 S, Mn shares edges with 6 Na and 6 Y, and corners with 6 Na.", "The formation energy is relative to bcc Na, hcp Y (ferromagnetic in r²SCAN, unlike the real metal; the moments lower that metal by about 40 meV per Y atom), antiferromagnetic δ-Mn (lower in r²SCAN than its usual form) and orthorhombic S₈.", "The Mn ions lie on a symmetry axis and, by a rough count from the net moment, may have their d level partly filled. Uniform strains that split it led to no clearly lower state, but no run started from a Jahn–Teller distortion that alternates from ion to ion. So r²SCAN could have missed a gap that needs such a distortion, or an order of the orbitals or charges.", "It has no gap, as the valence and conduction bands overlap, by at least 0.23 eV."]}, "run_times": {"relaxation_and_ground_state": ["The learned potential PET-OMat, first guess at the structure, which DFT may not use (16 atoms): 10 s on 4 vCPUs (AMD EPYC).", "r²SCAN single point, 2 runs (16 atoms, spin-polarised): 23 s (4×4×4 k-mesh, light settings) and 24 s (3×3×3 k-mesh) on 4 vCPUs (Intel Xeon).", "r²SCAN single point, 12 runs (spin-polarised): from 8 s (16 atoms, 128 k-points, light settings) to 95 s (64 atoms, 64 k-points, light settings) on 16 vCPUs, summing to 6.7 min.", "r²SCAN relaxation (16 atoms, 5×5×5 k-mesh, spin-polarised, 6 steps): 23 s on 16 vCPUs (Intel Xeon).", "r²SCAN single point with band energies, 3 runs (16 atoms, 784 k-points, spin-polarised): from 41 s (bands at 90 k-points) to 47 s (bands at 15 k-points) on 16 vCPUs (Intel Xeon), summing to 2.2 min.", "Together these used 2.5 vCPU-hours."]}}